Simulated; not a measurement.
{"formula": "BaAl2O4", "space_group": "P6_3", "property": "point defect", "of": {"defect": "Ba vacancy", "site": ["Ba", "6c", 0.0077, 0.5009, 0.0121]}, "method": {"name": "r²SCAN supercell at one k-point, searched from several starting structures in PBEsol, corrected for its size, and set against HSE06's band edges", "program": "VASP 6.6.1, with our DFT code for the band edges and the permittivity, and pydefect 0.10.1 for the correction", "known_error": "This sort of defect wasn't checked systematically, but donors' levels deeper than 0.1 eV were 0.4 eV from measured ones on average, and anion vacancies' 0.6 eV; formation energies were 0.5 eV off for Schottky and Frenkel pairs, nearly all in halides, and a like calculation of neutral oxygen vacancies was 0.8 eV off."}, "notes": ["The remaining notes are on the crystal's structure and ground state.", "The gap in r²SCAN is typically 20 to 30% too narrow, by our tests."], "caution": "Some of these results are doubtful; see the notes after them.", "values": {"stable_charges": null, "transition_levels": null, "formation_energy_with_fermi_level_at_valence_band_top_eV": null, "formation_energy_with_fermi_level_in_mid_gap_eV": null}, "structure": {"cell": {"a": 10.458, "c": 8.789}, "sites": [["Ba", "2a", 0, 0, 0], ["Ba", "6c", 0.0077, 0.5009, 0.0121], ["Al", "2b", "1/3", "2/3", 0.2018], ["Al", "2b", "1/3", "2/3", 0.8009], ["Al", "6c", 0.1539, 0.3281, 0.7048], ["Al", "6c", 0.1552, 0.3311, 0.3181], ["O", "2b", "1/3", "2/3", 1.0013], ["O", "6c", -0.0031, 0.8197, 0.7342], ["O", "6c", -0.0004, 0.3136, 0.8006], ["O", "6c", 0.1112, 0.3212, 0.5114], ["O", "6c", 0.1818, 0.6846, 0.7439], ["O", "6c", 0.1792, 0.5009, 0.2565]], "relaxed_in": "r²SCAN", "starting_structure": "a measured one from the Crystallography Open Database"}, "ground_state": {"method": "r²SCAN", "program": "our DFT code", "energy_above_hull_meV_per_atom": 0, "magnetic_order": "none"}, "notes_on_the_results": {"notes": ["Charges from +2 to −2 were calculated, in a supercell of 112 atoms whose images lie 10.5 Å apart. There, at one mean-value k-point, away from Γ, VASP relaxed 51 defect structures with PBEsol, and then, with r²SCAN, the best at each charge that the defect held. A relaxation stops, often at its first step in the second functional, once it is predicted to gain under 4 meV more in the first or 8 meV in the second, and that gain is counted. One that runs out of steps may have up to 50 meV left. The size correction (after Kumagai and Oba) uses a static permittivity of 10.6 to 10.8 by axis. Of two sites it is on the one that is lowest at a charge of −2, by 0.23 eV in PBEsol. Its other charges were started only there, and on another site its levels may differ.", "The band edges are HSE06's, by our DFT code, 5.8 eV apart. Aligned by the mean electrostatic potential, HSE06's valence-band top lies 0.81 eV below r²SCAN's, and its conduction-band bottom 0.26 eV above r²SCAN's, whose gap is 4.74 eV with the supercell's settings. Unless it is said below, a deep level stays put while those edges move, so its depth changes by that edge's shift.", "The defect's levels aren't settled, since at a charge of +2 and +1 the whole cell rearranged. Started from the same rearrangement, the perfect supercell gains nothing that matters in PBEsol, so the rearrangement is the defect's own, and reaches too far for this cell.", "The study goes on without counting those runs of the defect, so none of the numbers below is settled. That leaves no calculated state at a charge of +2, though one there may be stable. It may lie far lower, so any formation energy below may be far too high, and any charge beyond those that were calculated is a guess. As the Fermi level rises through the gap, the defect's charge goes from 0 to −1, then −2. (0/−1) isn't settled: at a charge of 0, a further hole may well be held like the one before it, but this method can't show by how much. (−1/−2) lies 2.10 eV above the valence-band top and 3.71 eV below the conduction-band bottom: its hole traps itself on a single O (one with 2 Al and 2 Ba neighbours). That comes from the closed shell's own orbital, counted from the band edge, which avoids the self-interaction that spreads such a carrier. This level moves with that edge, so HSE06's shift is no part of its depth. It isn't known whether the defect can turn positive.", "At a charge of −2, its 8 nearest O (at first 2.67 to 3.22 Å away) move by 0.1 to 0.3 Å outwards. At a charge of −1 the defect has the trapped hole. 82% of its orbital is on one O, with 7% on another O nearby. The first O's 2 bonds to Al, of 1.72 Å, lengthen by 0.09 Å, and its 2 bonds to Ba, of 2.88 to 3.36 Å, lengthen by between 0.12 and 0.30 Å. The O moves 0.19 Å relative to those neighbours. Farther out, two O at 2.71 to 2.76 Å move most, by 0.28 Å.", "Formation energy, not settled: 1.56 eV with the Fermi level in mid-gap (5.04 eV or less at the valence-band top and −4.25 eV at the conduction-band bottom), under the conditions of growth that favour the defect most, with a chemical potential, counted from the element at 0 K, of −5.51 eV for Ba, in equilibrium with O₂ gas at 1000 K and 1 bar and solid Ba₂Al₆O₁₁ (structure by analogy). Under the conditions that favour it least, it costs 5.29 eV more. Where the energy is below zero, the defect would form until it had moved the Fermi level.", "At a charge of −1 the defect can capture an electron from the conduction-band bottom, which frees 3.71 eV. Its luminescence isn't settled, since its levels aren't, so these numbers are only for information. The atoms then move, by 4.6 amu^½ Å in mass-weighted distance, and give 1.31 eV to phonons, so the emission peaks at 2.39 eV. Of that relaxation, 0.31 eV is the correction for the cell's size, mostly for the ions' polarisation beyond it. The motion and its forces are only those within the cell. By the forces that set off that motion, the phonons' mean energy is 70 meV, and so the Huang–Rhys factor is 19. That makes the band 0.72 eV wide at half its height in the cold, and 0.76 eV at 300 K. The two states' parabolas cross 1.1 eV up, which is the classical barrier to capture without light. Any error in HSE06's gap passes into these energies.", "At a charge of +2, +1 and 0 at least one starting structure didn't settle, or rearranged the whole cell, and is left out. At a charge of 0 or above, the vacancy's holes can bond the anions around it in many ways. So further starting structures brought those anions together, or moved one towards the empty site. The most promising new structures, if any, were also relaxed in r²SCAN, and count where it finds them clearly lower. A still lower one isn't ruled out.", "These further numbers aren't settled. States at a charge of +2 and +1 aren't counted, since the whole cell rearranged. If they are counted, then by r²SCAN's own states, at +2, +1, 0, −1 and −2, without the trapped one, (+1/0) lies 0.23 eV above the valence-band top, (0/−1) lies 0.59 eV above the valence-band top and the uncounted state at a charge of +2 misses being stable by 0.11 eV. A carrier in a wide orbital is counted from its band edge there, and moves with it from r²SCAN to HSE06. The energy of so spread a hole depends on the cell. At its one k-point, the perfect crystal's highest filled level lies 0.06 eV below the valence-band top."]}, "run_times": {"this_property": ["Our DFT code, r²SCAN single point (56 atoms, 3×3×3 k-mesh): 14 s on 16 vCPUs (AMD EPYC).", "Our DFT code, HSE06 single point with band energies (56 atoms, 12 k-points, bands at 1 k-point): 3.6 min on 32 vCPUs (AMD EPYC).", "Our DFT code, r²SCAN single point with band energies (56 atoms, 36 k-points, bands at 4 k-points): 24 s on 16 vCPUs (AMD EPYC).", "Our DFT code, r²SCAN DFPT Γ-point phonons, permittivity and Born charges with their ground state (56 atoms, 3×3×3 k-mesh, further k-points of its own for the field's response): 6.1 min on 16 vCPUs (AMD EPYC).", "pydefect, finite-size charge corrections, 31 runs: 2 to 5 s each on 4 vCPUs, summing to 88 s.", "Its runs, timed or not, include those on the perfect crystal, and any on an element, but not those behind its hull of competing phases."]}}